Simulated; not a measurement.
{"material": "amorphous SiO₂/largely crystalline HfO₂ with an oxide layer of Ta, at 3.6×10¹⁴ cations/cm²", "family": "thinner and thicker dipole layers between amorphous silica and largely crystalline hafnia", "design": {"dopant": "Ta", "codopant": null, "share": 50, "cations": 4}, "added_cations_1e14_per_cm2": {"Ta": 3.63}, "method": "Learned potentials made this structure. NEP89 quenched the two films, and PET-MAD relaxed them, and then, with every mass set to 25 u, melted the middle of the stack at 5000 K, held it at 3200 K for 4.5 ps, cooled it to 1400 K in 9 ps and then to 100 K, and relaxed it. r²SCAN at 500 eV (PAW, Γ point, dipole correction) then relaxed it for up to 12 steps, towards 0.12 eV/Å. Atoms tagged 0 stayed where the potentials put them, and those tagged 2 moved as one body. The undoped stacks' and crystalline oxides' values were calculated beforehand in the DFT code, with the same PAW files. A threshold shift is the vacuum step of a blank, which is the same stack with a layer of HfO₂, less this stack's. The blank's layer has as many cations as this one. What HSE06 adds to the blank is taken from a blank with eight. No cell was tested for whether bonds still join the silica to the hafnia.", "check_against_measurements": "At this dose the method failed its check. With La, Al and Y, mean shifts from the blank were 0.165 V off, where predicting no shift gives 0.166, though the three came out in the measured order. From the stack with no layer, which wasn't the check's zero, they were 0.05 V off. The measured values were interpolated or scaled from other doses, and the other elements and quantities are unchecked at this one. Measured with Ta alone, in other stacks: about +0.1 V from a cap of unknown dose (Sato et al., VLSI Symposium 2008).", "limits": "There is no silicon channel, gate metal or fixed charge, and the layer was put at the interface by hand. The potentials have no explicit long-range electrostatics. PET-MAD's energies favour large dipoles more than r²SCAN's do, so it probably exaggerates differences between layers. The slab's free faces can set its gap. The melt's height is fixed by an assumed volume for each oxide, which the added thickness mostly repeats.", "note": "This is one small glass. Its step scatters from glass to glass by 0.6 to 1.2 V, depending on the layer, so only the mean of many is a prediction. A state's shares are as the DFT code divides it among the atoms, and another division would give other shares.", "zero_of_the_shifts": "The blank only adds HfO₂ to HfO₂, which should shift nothing, yet its vacuum step lies 0.21 ± 0.05 V from that of the stack with no layer, for an unknown cause. So the zero of these shifts is unsure by about that much, and those from the blank were mostly more negative than the measured ones.", "threshold_shift_of_all_cells_V": {"mean": -0.264, "standard_error": 0.068, "cells": 128, "mean_from_the_stack_with_no_layer": -0.051}, "r2SCAN": {"vacuum_step_hafnia_less_silica_eV": -0.399, "slab_gap_eV": 3.639, "highest_filled_state_shares": {"O": 0.94, "Si": 0.0, "Hf": 0.06, "Ta": 0.0}, "lowest_empty_state_shares": {"O": 0.37, "Si": 0.0, "Hf": 0.11, "Ta": 0.51}, "threshold_shift_V": -1.239, "largest_force_left_eV_per_angstrom": 0.104, "dopants": {"Ta": {"effective_coordination_number": 4.98, "oxygen_bond_angstrom": 1.93, "share_of_its_oxygens_on_Si": 0.21, "share_of_its_oxygens_on_Hf": 0.68}}, "Si_O_Si_bridges": 44, "oxygens_on_one_Si": 7, "O_O_bonds": 0}, "HSE06_on_that_structure": {"vacuum_step_hafnia_less_silica_eV": -0.491, "slab_gap_eV": 4.712}, "structure_from_the_learned_potentials": {"cell_angstrom": [10.5, 10.5, 28.0], "elements": "O O Si O Si O Si O O O O Si O Si O O Si O O O O O O Si O O O O Si O O O Si Si Si O O Si O O Si O Si O O Si Si O O Si O Si Si O Si Si O O O O O O O O O O O Si O O Si Si O O Hf Hf O O O Hf Hf O O O O Hf Hf O Hf O Hf Hf O O O O O O O Hf Hf O O O O O O O O O Hf Hf O O O Hf Hf O O Hf O Hf O O O O Hf O Hf Hf O Hf Hf O O O O O Hf O Hf O O O O O O O Ta O O O O O Ta O Ta Ta", "tags": "00001100111011010101000000110000100001011011001110101111010001100100101011122122111212212221211121221111211112211212122221222111222112221212122111111111111111", "positions_angstrom": [[2.664, 7.051, 7.414], [5.564, 3.476, 7.886], [6.219, 0.589, 6.916], [2.446, 10.055, 8.826], [7.314, 3.679, 13.965], [6.407, 1.279, 10.583], [6.163, 3.412, 6.385], [1.375, 8.033, 5.382], [8.088, 9.929, 11.311], [6.696, 6.694, 10.023], [0.451, 9.654, 14.819], [8.824, 4.387, 7.203], [6.476, 3.306, 15.289], [6.096, 3.028, 11.037], [7.292, 1.156, 8.028], [0.773, 5.51, 10.746], [5.41, 6.345, 5.892], [4.111, 7.167, 9.718], [6.736, 7.254, 5.583], [0.091, 9.963, 10.152], [0.376, 8.959, 7.633], [8.032, 5.595, 7.883], [9.531, 3.603, 8.444], [0.558, 3.048, 8.466], [3.46, 4.846, 8.464], [6.916, 9.828, 6.181], [6.396, 3.45, 12.54], [7.27, 3.358, 9.937], [0.179, 8.973, 6.035], [4.008, 6.889, 5.198], [3.392, 2.081, 8.486], [5.607, 4.732, 5.568], [0.903, 3.996, 11.228], [7.649, 8.38, 6.373], [3.836, 6.4, 8.342], [9.908, 4.815, 6.063], [5.872, 1.86, 5.919], [9.476, 0.24, 10.994], [5.21, 6.528, 7.49], [1.302, 7.809, 9.792], [9.95, 2.37, 13.085], [7.77, 8.082, 7.984], [5.389, 7.418, 10.702], [9.285, 6.969, 9.886], [9.162, 8.438, 5.736], [3.307, 0.58, 7.864], [7.948, 6.814, 8.985], [10.006, 0.9, 12.358], [10.028, 3.528, 11.936], [0.934, 4.253, 5.957], [2.141, 3.786, 12.214], [4.21, 3.451, 8.75], [7.615, 1.847, 9.436], [3.814, 1.895, 13.612], [1.066, 9.229, 9.071], [6.499, 10.246, 11.444], [0.987, 2.714, 5.336], [4.688, 3.396, 10.35], [1.383, 4.032, 7.487], [1.86, 5.415, 5.324], [4.829, 0.07, 7.612], [1.157, 3.033, 9.937], [9.041, 1.418, 9.962], [2.594, 0.757, 6.409], [7.766, 3.491, 6.404], [8.527, 2.595, 13.814], [0.278, 0.039, 5.528], [2.464, 6.873, 5.794], [5.698, 9.036, 10.745], [0.528, 1.597, 7.717], [0.207, 7.017, 10.698], [1.073, 1.298, 6.187], [3.967, 8.891, 13.739], [4.738, 5.04, 17.115], [0.769, 6.793, 17.445], [2.515, 8.62, 22.382], [1.044, 8.623, 20.988], [0.735, 2.509, 14.031], [9.015, 8.631, 20.781], [2.517, 1.618, 22.381], [5.697, 6.888, 17.245], [10.357, 10.489, 19.201], [2.427, 3.229, 18.682], [1.369, 10.371, 22.802], [8.688, 8.015, 13.894], [2.516, 5.116, 22.379], [10.432, 3.369, 21.266], [0.172, 1.693, 17.047], [7.769, 5.122, 22.366], [3.814, 6.869, 22.751], [5.179, 6.87, 21.276], [3.861, 1.664, 18.735], [3.813, 10.369, 22.756], [4.948, 3.474, 19.15], [7.38, 5.606, 17.317], [5.237, 1.676, 17.29], [9.016, 1.62, 20.784], [4.915, 10.329, 19.127], [1.048, 5.119, 20.983], [5.177, 10.37, 21.278], [3.499, 5.166, 18.727], [7.775, 3.191, 18.349], [2.501, 0.267, 18.227], [4.997, 6.702, 19.14], [3.761, 8.624, 20.795], [10.026, 7.056, 15.762], [1.509, 8.676, 17.264], [10.074, 6.601, 18.98], [5.847, 10.423, 15.408], [6.291, 8.622, 20.982], [5.18, 3.369, 21.275], [8.864, 4.914, 18.61], [7.783, 0.415, 17.864], [6.293, 1.618, 20.989], [5.824, 0.217, 12.785], [10.434, 6.871, 21.264], [3.176, 8.833, 18.708], [9.066, 6.874, 22.734], [6.623, 10.368, 22.8], [7.768, 8.622, 22.367], [9.019, 5.122, 20.78], [7.905, 6.897, 15.203], [1.369, 3.37, 22.802], [9.064, 10.373, 22.744], [3.765, 1.617, 20.795], [2.249, 2.996, 15.936], [1.345, 0.021, 16.45], [2.016, 5.234, 17.222], [7.771, 1.619, 22.371], [10.431, 10.373, 21.268], [3.813, 3.366, 22.751], [6.145, 10.09, 17.316], [9.238, 1.428, 18.663], [6.293, 5.122, 20.981], [6.624, 3.374, 22.796], [1.371, 6.868, 22.797], [10.112, 4.722, 17.012], [9.064, 3.372, 22.737], [4.029, 6.834, 13.897], [3.765, 5.116, 20.795], [6.134, 3.507, 17.234], [1.047, 1.622, 20.986], [6.625, 6.872, 22.795], [7.141, 8.257, 16.815], [4.965, 6.818, 12.137], [0.146, 7.678, 12.172], [2.404, 6.962, 18.898], [4.499, 8.573, 17.265], [0.2, 7.966, 14.107], [7.848, 5.198, 14.136], [10.278, 3.356, 19.104], [5.656, 6.824, 15.13], [3.544, 4.85, 14.199], [1.927, 7.182, 14.271], [4.455, 0.086, 14.233], [2.996, 0.262, 15.495], [2.615, 3.245, 14.008], [1.056, 3.464, 17.328]]}, "structure_after_r2SCAN": {"cell_angstrom": [10.5, 10.5, 28.0], "elements": "O O Si O Si O Si O O O O Si O Si O O Si O O O O O O Si O O O O Si O O O Si Si Si O O Si O O Si O Si O O Si Si O O Si O Si Si O Si Si O O O O O O O O O O O Si O O Si Si O O Hf Hf O O O Hf Hf O O O O Hf Hf O Hf O Hf Hf O O O O O O O Hf Hf O O O O O O O O O Hf Hf O O O Hf Hf O O Hf O Hf O O O O Hf O Hf Hf O Hf Hf O O O O O Hf O Hf O O O O O O O Ta O O O O O Ta O Ta Ta", "tags": "00001100111011010101000000110000100001011011001110101111010001100100101011122122111212212221211121221111211112211212122221222111222112221212122111111111111111", "positions_angstrom": [[2.664, 7.051, 7.414], [5.564, 3.476, 7.886], [6.219, 0.589, 6.916], [2.446, 10.055, 8.826], [7.273, 3.351, 13.904], [6.412, 1.164, 10.567], [6.163, 3.412, 6.385], [1.375, 8.033, 5.382], [8.141, 9.882, 11.35], [6.738, 6.623, 9.996], [0.451, 9.283, 14.77], [8.824, 4.387, 7.203], [6.464, 2.864, 15.194], [6.062, 2.901, 11.013], [7.292, 1.156, 8.028], [0.83, 5.413, 10.694], [5.41, 6.345, 5.892], [4.134, 7.154, 9.716], [6.736, 7.254, 5.583], [0.106, 9.856, 10.139], [0.376, 8.959, 7.633], [8.032, 5.595, 7.883], [9.531, 3.603, 8.444], [0.558, 3.048, 8.466], [3.46, 4.846, 8.464], [6.916, 9.828, 6.181], [6.31, 3.248, 12.53], [7.265, 3.268, 9.96], [0.179, 8.973, 6.035], [4.008, 6.889, 5.198], [3.392, 2.081, 8.486], [5.607, 4.732, 5.568], [0.921, 3.904, 11.224], [7.649, 8.38, 6.373], [3.836, 6.4, 8.342], [9.908, 4.815, 6.063], [5.872, 1.86, 5.919], [9.529, 0.168, 10.983], [5.21, 6.528, 7.49], [1.353, 7.733, 9.724], [9.967, 2.283, 13.033], [7.77, 8.082, 7.984], [5.43, 7.304, 10.698], [9.339, 6.924, 9.835], [9.162, 8.438, 5.736], [3.307, 0.58, 7.864], [7.977, 6.804, 8.973], [10.178, 0.838, 12.284], [10.022, 3.475, 11.915], [0.934, 4.253, 5.957], [2.147, 3.609, 12.194], [4.21, 3.451, 8.75], [7.63, 1.77, 9.458], [3.686, 1.5, 13.512], [1.098, 9.178, 9.058], [6.54, 10.145, 11.467], [0.987, 2.714, 5.336], [4.679, 3.341, 10.337], [1.383, 4.032, 7.487], [1.86, 5.415, 5.324], [4.829, 0.07, 7.612], [1.158, 2.955, 9.923], [9.062, 1.336, 9.949], [2.594, 0.757, 6.409], [7.766, 3.491, 6.404], [8.484, 2.293, 13.652], [0.278, 0.039, 5.528], [2.464, 6.873, 5.794], [5.766, 8.91, 10.785], [0.528, 1.597, 7.717], [0.269, 6.921, 10.626], [1.073, 1.298, 6.187], [3.943, 8.577, 13.515], [4.767, 4.511, 16.977], [0.805, 6.254, 17.309], [2.565, 8.05, 22.22], [1.095, 8.053, 20.826], [0.662, 2.517, 14.07], [9.066, 8.061, 20.619], [2.567, 1.048, 22.219], [5.731, 6.34, 17.109], [10.394, 9.925, 18.999], [2.466, 2.683, 18.535], [1.42, 9.801, 22.64], [8.718, 7.653, 13.777], [2.566, 4.546, 22.217], [10.483, 2.799, 21.104], [0.203, 1.182, 16.901], [7.82, 4.551, 22.204], [3.864, 6.298, 22.59], [5.229, 6.3, 21.114], [3.907, 1.11, 18.58], [3.863, 9.799, 22.595], [4.988, 2.92, 18.992], [7.395, 5.071, 17.26], [5.284, 1.142, 17.138], [9.066, 1.05, 20.622], [4.988, 9.793, 18.971], [1.098, 4.548, 20.821], [5.227, 9.8, 21.116], [3.525, 4.619, 18.578], [7.831, 2.64, 18.22], [2.541, -0.303, 18.184], [5.005, 6.169, 18.994], [3.812, 8.054, 20.634], [10.03, 6.626, 15.65], [1.581, 8.116, 17.142], [10.118, 6.055, 18.839], [5.829, 9.848, 15.275], [6.342, 8.051, 20.82], [5.23, 2.799, 21.114], [8.908, 4.371, 18.469], [7.842, -0.112, 17.651], [6.344, 1.048, 20.827], [5.84, 0.098, 12.788], [10.485, 6.3, 21.102], [3.228, 8.245, 18.58], [9.117, 6.303, 22.572], [6.673, 9.798, 22.638], [7.819, 8.051, 22.206], [9.07, 4.552, 20.619], [7.95, 6.556, 15.104], [1.419, 2.8, 22.64], [9.115, 9.803, 22.582], [3.816, 1.047, 20.633], [2.366, 2.466, 15.853], [1.374, -0.501, 16.451], [2.056, 4.704, 17.066], [7.821, 1.049, 22.21], [10.481, 9.803, 21.107], [3.864, 2.796, 22.59], [6.178, 9.567, 17.178], [9.278, 0.881, 18.498], [6.344, 4.551, 20.82], [6.674, 2.804, 22.635], [1.422, 6.297, 22.635], [10.152, 4.218, 16.862], [9.114, 2.802, 22.575], [4.052, 6.5, 13.796], [3.816, 4.546, 20.633], [6.174, 2.983, 17.145], [1.098, 1.051, 20.825], [6.675, 6.302, 22.633], [7.189, 7.737, 16.719], [5.029, 6.552, 12.061], [0.229, 7.561, 12.1], [2.418, 6.39, 18.77], [4.537, 8.023, 17.132], [0.232, 7.616, 14.044], [7.845, 4.84, 14.102], [10.337, 2.812, 18.94], [5.644, 6.441, 15.007], [3.608, 4.523, 14.17], [1.951, 6.816, 14.205], [4.418, -0.287, 14.158], [3.019, -0.212, 15.483], [2.63, 2.947, 13.969], [1.09, 2.943, 17.19]]}, "run_times": ["melt and quench of 2 cells with the learned potential PET-MAD, 64 runs (158 atoms): 1,997 to 5,531 s each on 4 vCPUs (AMD EPYC, Intel Xeon).", "r²SCAN relaxation, 128 runs (158 atoms): 118 to 1,079 s each on 16 vCPUs (AMD EPYC, Intel Xeon).", "HSE06 single point, 4 runs (158 atoms): 459 to 984 s each on 16 vCPUs (AMD EPYC, Intel Xeon)."]}